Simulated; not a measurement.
{"formula": "Rb2Pd3Se4", "space_group": "Fddd", "property": "point defect", "of": {"defect": "Rb on Pd's site", "site": ["Pd", "8a", 0.125, 0.125, 0.125]}, "method": {"name": "r²SCAN+rVV10 supercell at one k-point, searched from several starting structures in PBEsol, corrected for its size, and set against HSE06's band edges", "program": "VASP 6.6.1, with our DFT code for the band edges and the permittivity, and pydefect 0.10.1 for the correction"}, "caution": "Some of these results are doubtful; see the notes after them.", "values": {"host_band_gap_eV": 1.63, "stable_charges": [0, -1], "transition_levels": [{"charges": "0/-1", "above_valence_band_eV": 0.67, "below_conduction_band_eV": 0.96}], "formation_energy_with_fermi_level_at_valence_band_top_eV": {"+1": 3.15, "0": 2.65, "-1": 3.32}, "formation_energy_with_fermi_level_in_mid_gap_eV": 2.5, "growth_for_these_energies": {"favours_the_defect": "most", "chemical_potentials_from_elements_at_0_K_eV": {"Rb": -1.94, "Pd": -0.72}, "in_equilibrium_with": ["solid Rb₂PdSe₂ from the Materials Project", "solid Rb₂Se₃ from the Materials Project"]}, "opposite_growth": {"chemical_potentials_from_elements_at_0_K_eV": {"Rb": -2.08, "Pd": 0.0}, "in_equilibrium_with": ["elemental Pd", "solid Pd₁₇Se₁₅ from the Materials Project"], "adds_to_formation_energy_eV": 0.86}, "unpaired_electrons": {"0": 1, "-1": 0}}, "structure": {"origin_choice": 2, "cell": {"a": 6.36, "b": 11.051, "c": 26.861}, "sites": [["Rb", "16g", 0.125, 0.125, 0.5502], ["Pd", "8a", 0.125, 0.125, 0.125], ["Pd", "16g", 0.125, 0.125, 0.3746], ["Se", "32h", 0.1217, 0.2914, 0.0637]], "relaxed_in": "r²SCAN+rVV10", "starting_structure": "a calculated one from the Materials Project"}, "ground_state": {"method": "r²SCAN+rVV10", "program": "our DFT code", "energy_above_hull_meV_per_atom": 0, "magnetic_order": "none"}, "notes_on_the_results": {"notes": ["Charges from +1 to −1 were calculated, in a supercell of 54 atoms whose images lie 11.0 Å apart. There, at one mean-value k-point, away from Γ, VASP relaxed ten defect structures with PBEsol, and then, with r²SCAN+rVV10, the best at each charge that the defect held. A relaxation stops, often at its first step in the second functional, once it is predicted to gain under 4 meV more in the first or 8 meV in the second, and that gain is counted. One that runs out of steps may have up to 50 meV left. The size correction (after Kumagai and Oba) uses a static permittivity of 8.7 to 10.7 by axis. Of two sites it is on the one that is lowest at a charge of −1, by 0.18 eV in PBEsol. Its other charges were started only there, and on another site its levels may differ.", "Aligned by the mean electrostatic potential, HSE06's valence-band top lies 0.32 eV below r²SCAN+rVV10's, and its conduction-band bottom 0.27 eV above r²SCAN+rVV10's, whose gap is 1.04 eV with the supercell's settings. Unless it is said below, a deep level stays put while those edges move, so its depth changes by that edge's shift.", "At a charge of −1, it has 2 Pd at 3.07 Å, 4 Se at 3.08 Å and 2 Rb at 3.25 Å, where Pd had 4 Se at 2.47 Å and 2 Pd at 3.19 Å, and lies 1.0 Å off the site. At a charge of 0, with one unpaired electron, it has 4 Se at 3.11 Å, 2 Pd at 3.11 Å and 2 Rb at 3.26 Å, where Pd had 4 Se at 2.47 Å and 2 Pd at 3.19 Å, and lies 1.0 Å off the site.", "The following capture's numbers are only for information, and aren't settled, since its level may in truth be shallow. At a charge of 0 the defect can capture an electron from the conduction-band bottom, which frees 0.96 eV. The atoms then move, by 2.3 amu^½ Å in mass-weighted distance, and give 0.11 eV to phonons, so the emission peaks at 0.84 eV. Of that relaxation, 0.05 eV is the correction for the cell's size, mostly for the ions' polarisation beyond it. The motion and its forces are only those within the cell. They relax too little within the cell for the phonons' energy to be told from noise, but by a classical estimate the band is 0.18 eV wide at half its height at 300 K. As it came, that energy is 16 meV, for a Huang–Rhys factor of 7.2, which is only for information. The two states' parabolas cross 1.6 eV up, which is the classical barrier to capture without light. Any error in HSE06's gap passes into these energies.", "These further numbers aren't settled. At a charge of 0 the search for a trapped hole found one that is bound by 0.71 eV, but only 12% of it lies on its leading atom. The distortion that traps the hole costs 0.17 eV, so that its light would peak at 0.75 eV.", "At a charge of +1, where it isn't stable, the last carriers may be the band's own, which only so small a cell holds near the defect. The depth of the level (0/−1) is nearly all the valence-band top's move to HSE06's and the size correction, so it may in truth be shallow. Only the nearest neighbours are listed, so longer bonds may be left out.", "The remaining notes are on the crystal's structure and ground state.", "At its size, the gap in r²SCAN+rVV10 is typically 20 to 40% too narrow, by our tests, and can be under half the real one."], "on_the_method": {"known_error": "This sort of defect wasn't checked systematically, but donors' levels deeper than 0.1 eV were 0.4 eV from measured ones on average, and anion vacancies' 0.6 eV; formation energies were 0.5 eV off for Schottky and Frenkel pairs, nearly all in halides, and a like calculation of neutral oxygen vacancies was 0.8 eV off."}}, "run_times": {"this_property": ["Our DFT code, r²SCAN single point, 2 runs (18 atoms): 17 s (20 k-points) and 32 s (96 k-points) on 4 vCPUs (AMD EPYC).", "Our DFT code, r²SCAN single point with band energies, 3 runs (18 atoms, 20 k-points): from 12 s (bands at 34 k-points) to 15 s (bands at 43 k-points) on 16 vCPUs (AMD EPYC), summing to 40 s.", "Our DFT code, HSE06 single point with band energies (18 atoms, 50 k-points, bands at 4 k-points): 5.9 min on 32 vCPUs (AMD EPYC).", "Our DFT code, r²SCAN single point with band energies (18 atoms, 75 k-points, bands at 4 k-points): 14 s on 4 vCPUs (AMD EPYC).", "Our DFT code, r²SCAN DFPT Γ-point phonons, permittivity and Born charges with their ground state (18 atoms, 75 k-points, further k-points of its own for the field's response): 2.0 min on 16 vCPUs (AMD EPYC).", "pydefect, finite-size charge corrections, 19 runs: 2 to 3 s each on 4 vCPUs (AMD EPYC), summing to 42 s.", "Its runs, timed or not, include those on the perfect crystal, and any on an element, but not those behind its hull of competing phases."]}}